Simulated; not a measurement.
{"material": "amorphous Hf₇₆Si₂₄ oxide", "family": "amorphous high-κ oxides", "design": {"base": "Hf", "second": "Si", "second_percent": 24, "third": null, "third_percent": 0, "fourth": null, "fourth_percent": 0, "nitrogen": 0}, "nominal_atomic_percent": {"Hf": 25.33, "O": 66.67, "Si": 8.0}, "method": "The learned potential PET-MAD-S 1.6 cooled 6 melts of about 100 atoms (starting temperature 4300 to 4500 K) at 95 to 99 K/ps, with its pressure corrected to DFT's, to 45% of their starting temperature, and then to 300 K in a few ps. r²SCAN+rVV10 then relaxed each glass's atoms and volume at 0 K. Springs kept the hot anions from pairing. So fast a quench leaves more disorder than a real glass has, and the composition may really crystallise or unmix. VASP then calculated the cells in r²SCAN+rVV10 at one k-point, without spin. A cell counts as relaxed if no force is over 0.15 eV/Å. A learned potential proposes how the ions follow a strain or a field, and directions in which it slides are pinned. That can leave one cell's modulus a fifth too high. The moduli are Voigt's averages, an upper bound. Neighbours are counted within 1.32 times the cation's usual distance to its three nearest anions, and their means are over the cations. The mean bond length averages each kind of bond's median. The formation energy is from the elements' crystals and molecules, whose runs had their own cutoff and k-meshes, with no correction. The electrons' responses are plain r²SCAN's. The spectrum is of independent electrons on a finer mesh, with the empty bands raised by HSE06's shift. Tauc's line is fitted where α is 30,000 to 200,000 per cm, and no gap is given where it ends well below the cells' lowest transitions. The index is at 633 nm, from ε∞ in a finite field, with that spectrum's dispersion.", "check_against_measurements": {"summary": "Against measurements on dense films and bulk glasses of oxides and oxynitrides, this method's mean error, and its root-mean-square error in a change, were: density 1% low and 5% (45 cases); Young's modulus 18% low and 21% (29 cases); index 1% high and 3% (34 cases); dielectric constant κ 3% low and 37% (76 cases); Tauc gap 13% low and 23% (31 cases, and 1 with no value). Over amorphous materials of all sorts, they were 1% high and 2% for 50 bond lengths, and 1% high and 13% for 53 coordination numbers. No formation energy or thermal conductivity was compared.", "properties": {"density": {"bar": "met", "least_change_taken_as_resolved": "12%"}, "Young's modulus": {"bar": "missed, with an error in a change of 21% (23% among films), against a bar of 11% and 64% for predicting no change", "least_change_taken_as_resolved": "26%"}, "refractive index": {"bar": "missed, with an error in a change of 4.1% among films, against a bar of 3.5% and 19% for predicting no change", "least_change_taken_as_resolved": "7%"}, "dielectric constant κ": {"bar": "missed, with an error in a change of 37% (45% among films), against a bar of 15% and 90% for predicting no change", "least_change_taken_as_resolved": "57%"}, "Tauc gap": {"bar": "missed, with an error in a change of 23%, against a bar of 9% and 39% for predicting no change", "least_change_taken_as_resolved": "26%"}, "mean bond length": {"bar": "missed, with an error in a change of 2.7% among films, against a bar of 2% and 22% for predicting no change", "least_change_taken_as_resolved": "4%"}, "mean coordination number": {"bar": "missed, with an error in a change of 13% (15% among films), against a bar of 10% and 69% for predicting no change", "least_change_taken_as_resolved": "17%"}}}, "density_g_per_cm3": {"mean": 7.666, "standard_error": 0.074, "cells": 6}, "youngs_modulus_gpa": {"mean": 126.117, "standard_error": 5.639, "cells": 6}, "refractive_index": {"mean": 1.95, "standard_error": 0.011, "cells": 4}, "static_dielectric_constant": {"mean": 14.719, "standard_error": 0.765, "cells": 4}, "tauc_gap_ev": {"mean": 5.71, "standard_error": 0.054, "cells": 4}, "mean_coordination": {"mean": 5.794, "standard_error": 0.068, "cells": 6}, "mean_bond_length_angstrom": {"mean": 2.024, "standard_error": 0.006, "cells": 6}, "formation_energy_ev_per_atom": {"mean": -3.517, "standard_error": 0.01, "cells": 6}, "reuss_lower_bound_on_youngs_modulus_gpa": 106.978, "neighbours": {"Hf": {"O": {"number": 6.325, "median_distance_angstrom": 2.104}}, "O": {"Hf": {"number": 2.399, "median_distance_angstrom": 2.104}, "Si": {"number": 0.497, "median_distance_angstrom": 1.637}}, "Si": {"O": {"number": 4.125, "median_distance_angstrom": 1.637}}}, "spectrum": {"note": "Near and below the gap it includes the defect states that so fast a quench leaves.", "photon_energy_ev": [4.7, 5.2, 5.7, 6.2, 6.7, 7.2, 7.7, 8.2, 8.7], "epsilon_2": [0.0, 0.0, 0.053, 0.302, 1.087, 2.318, 3.453, 4.243, 4.401]}, "notes_on_the_results": {"remarks": ["HSE06's highest filled and lowest empty levels at Γ, which may be a defect's, lie 5.44, 5.40, 5.50, 5.45 eV apart in the cells. It puts the six levels on each side of the gap 1.13 eV further apart, on average, than r²SCAN does.", "Tauc's line is fitted to the cells' mean r²SCAN spectrum of independent electrons, raised by that much, where α is 30,000 to 200,000 cm⁻¹. α first reaches 10,000 cm⁻¹ at 5.80 eV and 100,000 cm⁻¹ at 6.55 eV.", "The cells' own indices are 1.925, 1.943, 1.978, 1.953, and those cells' mean density is 7.674 g/cm³."]}, "run_times": ["melt and quench on the learned potential PET-MAD-S 1.6 (with VASP's single points, to correct its pressure), 5 runs (99 to 102 atoms): 3,611 to 7,002 s each on 4 vCPUs (AMD EPYC, Intel Xeon).", "r²SCAN+rVV10 relaxation in VASP, 6 runs (99 to 102 atoms): 273 to 834 s each on 16 vCPUs (AMD EPYC, Intel Xeon).", "r²SCAN response to a field in VASP, 4 runs (99 to 102 atoms): 1,213 to 1,761 s each on 16 vCPUs (AMD EPYC).", "r²SCAN+rVV10 force constants in VASP, 4 runs (99 to 102 atoms): 426 to 990 s each on 16 vCPUs (AMD EPYC, Intel Xeon).", "r²SCAN+rVV10 elastic constants in VASP, 6 runs (99 to 102 atoms): 722 to 1,336 s each on 16 vCPUs (AMD EPYC, Intel Xeon).", "HSE06 levels in VASP, 4 runs (99 to 102 atoms): 149 to 331 s each on 16 vCPUs (AMD EPYC, Intel Xeon).", "r²SCAN optical spectrum in VASP, 4 runs (99 to 102 atoms): 424 to 755 s each on 16 vCPUs (AMD EPYC, Intel Xeon).", "melt and quench on the learned potential PET-MAD-S 1.6 (99 atoms): 7,107 s on 4 vCPUs (AMD EPYC)."]}